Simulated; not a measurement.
{"material": "amorphous W₅₁Ti₄₉", "family": "amorphous metals", "design": {"base": "W", "second": "Ti", "second_percent": 49, "third": null, "third_percent": 0, "fourth": null, "fourth_percent": 0}, "nominal_atomic_percent": {"Ti": 49.0, "W": 51.0}, "method": "One cell of this glass, which learned potentials quenched from the melt and DFT then relaxed. One cell's values scatter about the glass's. So fast a quench leaves more disorder than a real glass has, and the composition may really crystallise or unmix. VASP then calculated the cells in r²SCAN at one k-point, without spin. A cell counts as relaxed if no force is over 0.15 eV/Å. For the moduli, our DFT code relaxed the atoms of this cell further, to a tolerance of 0.01 eV/Å, in r²SCAN at one k-point, at VASP's volume and with spin treated as in VASP. No atom moved by more than 0.07 Å. Our DFT code then relaxed the atoms again under each of six strains, at ±1%. A cell gives no moduli if an atom then moves by over 0.15 Å. One k-point is coarse for a metal, so a finer mesh could move the moduli either way. The moduli are Voigt's averages, an upper bound. Neighbours are counted within the mean of their solid-angle shells, and their means are over the atoms. The mean bond length averages each kind of bond's median. The formation energy is from the elements' crystals and molecules, whose runs had their own cutoff and k-meshes, with no correction.", "check_against_measurements": {"summary": "Against measurements on amorphous metals, this method's mean error, and its root-mean-square error in a change, were: density 3% high and 9% (31 cases); Young's modulus 9% low and 17% (58 cases, and 2 with no value). Over amorphous materials of all sorts, they were 1% high and 2% for 50 bond lengths, and 1% high and 13% for 53 coordination numbers. No formation energy or thermal conductivity was compared. Magnetisations were compared almost only for alloys rich in Fe, Co and Ni. The spins start parallel, so a dilute alloy can keep a moment here and really be no ferromagnet, as Co₄₅Y₅₅ did, with 0.12 T. Moduli for which DFT relaxed the atoms under strain, as here, weren't compared with measurements. In those that were, a learned potential proposed how the atoms shift, which relaxes them less fully, and so gives stiffer values. So this record's method is probably further below measured moduli, on average, than that comparison shows.", "properties": {"density": {"bar": "missed, with an error in a change of 9%, against a bar of 5.5% and 80% for predicting no change", "least_change_taken_as_resolved": "10%"}, "Young's modulus": {"bar": "unchecked", "least_change_taken_as_resolved": "22%"}}}, "atoms_in_the_cell": {"Ti": 49, "W": 51}, "density_g_per_cm3": 11.66, "youngs_modulus_gpa": 102.516, "mean_coordination": 12.74, "mean_bond_length_angstrom": 2.884, "formation_energy_ev_per_atom": 0.234, "bulk_modulus_gpa": 173.933, "shear_modulus_gpa": 36.567, "failures": [], "structure_from_the_learned_potential": {"cubic_cell_side_angstrom": 11.893, "positions_angstrom": {"Ti": [[11.584, 4.852, 4.165], [1.784, 4.185, 6.198], [4.297, 4.858, 5.447], [9.139, 11.736, 2.199], [6.206, 0.458, 7.287], [11.85, 0.112, 2.646], [9.08, 6.359, 3.625], [9.569, 9.053, 2.949], [8.907, 1.212, 6.223], [6.622, 3.092, 5.912], [1.378, 5.654, 1.772], [9.375, 5.193, 8.668], [8.496, 3.736, 4.128], [5.948, 1.336, 10.118], [10.18, 3.532, 6.479], [5.063, 4.159, 10.132], [2.516, 8.569, 9.137], [4.903, 0.041, 3.486], [5.034, 6.408, 0.31], [11.35, 1.032, 7.468], [5.347, 9.61, 8.427], [10.894, 9.882, 0.531], [4.003, 2.053, 5.228], [0.555, 3.916, 11.304], [7.317, 7.59, 8.226], [10.25, 11.219, 4.781], [11.648, 8.988, 9.871], [7.242, 5.618, 10.619], [10.73, 1.839, 0.465], [6.587, 0.441, 1.327], [0.377, 2.035, 5.035], [7.035, 10.107, 3.488], [8.495, 5.752, 6.305], [8.946, 7.096, 0.92], [10.187, 2.495, 9.58], [1.039, 10.979, 5.703], [8.173, 10.295, 6.633], [3.307, 2.049, 10.654], [3.46, 9.813, 4.018], [3.241, 7.802, 2.058], [5.601, 3.16, 0.568], [8.76, 9.891, 9.641], [0.807, 9.361, 3.279], [2.59, 3.862, 3.636], [10.686, 8.182, 5.189], [2.027, 6.853, 4.773], [10.375, 4.566, 1.808], [4.805, 6.886, 9.456], [7.465, 3.023, 8.407]], "W": [[4.977, 7.704, 4.193], [8.025, 9.761, 0.792], [6.557, 5.628, 4.472], [5.971, 5.069, 7.722], [10.619, 10.476, 7.523], [0.947, 1.534, 9.771], [2.449, 6.294, 10.88], [2.453, 10.628, 1.661], [7.908, 2.875, 11.032], [1.292, 10.929, 8.293], [11.408, 7.253, 2.479], [9.892, 7.917, 7.759], [1.466, 1.156, 0.582], [8.331, 2.479, 1.708], [0.166, 6.291, 9.291], [7.67, 8.084, 5.289], [5.278, 9.653, 1.458], [3.986, 9.103, 11.192], [10.952, 11.678, 10.092], [0.715, 2.905, 2.251], [10.218, 2.032, 3.516], [2.144, 1.625, 7.332], [7.415, 4.952, 1.706], [0.279, 3.735, 8.235], [2.653, 4.153, 9.193], [0.603, 8.378, 7.199], [11.478, 5.906, 6.64], [2.236, 0.597, 3.731], [4.258, 11.854, 0.177], [2.414, 6.29, 7.69], [4.554, 2.571, 7.899], [9.76, 4.753, 11.242], [3.815, 11.673, 9.172], [9.32, 7.463, 10.294], [3.67, 1.937, 1.997], [3.725, 11.591, 6.386], [5.897, 2.963, 3.286], [3.008, 9.051, 6.464], [5.666, 9.948, 5.757], [1.725, 10.887, 10.877], [4.836, 7.217, 6.774], [3.03, 4.125, 0.572], [8.652, 0.3, 11.431], [1.425, 8.439, 0.272], [6.341, 10.809, 10.666], [6.79, 7.562, 2.303], [8.536, 0.458, 8.815], [6.66, 8.292, 10.969], [11.481, 6.668, 11.797], [7.357, 0.925, 4.243], [4.595, 5.222, 2.571]]}}, "structure_relaxed_by_dft": {"cubic_cell_side_angstrom": 11.862, "positions_angstrom": {"Ti": [[11.468, 4.741, 4.136], [1.632, 4.173, 6.131], [4.243, 4.71, 5.592], [9.093, 11.634, 2.166], [6.268, 0.456, 7.21], [11.813, 11.811, 2.33], [9.079, 6.322, 3.616], [9.529, 9.03, 2.929], [9.044, 1.16, 6.078], [6.676, 3.058, 5.956], [1.343, 5.635, 1.8], [9.304, 5.305, 8.608], [8.534, 3.726, 4.146], [5.971, 1.364, 10.043], [10.009, 3.424, 6.637], [5.068, 4.223, 10.167], [2.419, 8.606, 9.164], [4.892, 0.019, 3.565], [4.93, 6.408, 0.296], [11.427, 1.063, 7.49], [5.273, 9.62, 8.421], [10.61, 9.743, 0.362], [4.007, 2.003, 5.245], [0.547, 3.969, 11.312], [7.283, 7.645, 8.204], [10.385, 11.123, 4.679], [11.626, 9.031, 9.808], [7.241, 5.634, 10.685], [10.718, 1.828, 0.457], [6.536, 0.405, 1.376], [0.336, 1.961, 5.037], [6.969, 10.029, 3.46], [8.443, 5.776, 6.295], [8.932, 7.055, 0.931], [10.152, 2.503, 9.61], [1.097, 10.829, 5.642], [8.226, 10.302, 6.459], [3.394, 2.107, 10.587], [3.525, 9.733, 4.033], [3.225, 7.729, 2.092], [5.546, 3.089, 0.572], [8.732, 9.942, 9.533], [0.903, 9.228, 3.288], [2.602, 3.861, 3.672], [10.665, 8.114, 5.172], [2.022, 6.789, 4.763], [10.289, 4.524, 1.745], [4.717, 6.93, 9.434], [7.47, 3.097, 8.532]], "W": [[4.965, 7.594, 4.192], [7.959, 9.694, 0.725], [6.531, 5.526, 4.479], [5.993, 5.064, 7.775], [10.627, 10.479, 7.443], [0.971, 1.586, 9.784], [2.402, 6.327, 10.854], [2.512, 10.604, 1.696], [7.938, 2.914, 11.128], [1.341, 10.947, 8.268], [11.308, 7.262, 2.431], [9.853, 7.948, 7.721], [1.547, 1.284, 0.518], [8.24, 2.395, 1.784], [0.123, 6.359, 9.199], [7.599, 8.032, 5.242], [5.264, 9.632, 1.451], [3.954, 9.145, 11.159], [10.935, 11.662, 10.036], [0.66, 2.944, 2.247], [10.225, 1.952, 3.424], [2.193, 1.729, 7.365], [7.351, 4.9, 1.75], [0.223, 3.826, 8.287], [2.626, 4.212, 9.151], [0.589, 8.367, 7.172], [11.396, 5.853, 6.548], [2.146, 0.547, 3.646], [4.249, 11.857, 0.177], [2.435, 6.268, 7.638], [4.599, 2.547, 7.914], [9.832, 4.813, 11.1], [3.815, 11.675, 9.181], [9.302, 7.546, 10.277], [3.677, 1.943, 2.052], [3.744, 11.532, 6.393], [5.853, 2.932, 3.345], [3.059, 8.991, 6.536], [5.687, 9.888, 5.785], [1.671, 10.89, 10.931], [4.891, 7.144, 6.743], [3.041, 4.161, 0.574], [8.643, 0.306, 11.38], [1.421, 8.491, 0.34], [6.303, 10.8, 10.659], [6.735, 7.47, 2.301], [8.606, 0.57, 8.688], [6.639, 8.257, 10.922], [11.481, 6.724, 11.752], [7.343, 0.871, 4.224], [4.592, 5.169, 2.569]]}}, "run_times": ["tight r²SCAN relaxation in our DFT code, 3 runs (100 atoms): 33 to 90 s each on 16 vCPUs (AMD EPYC, Intel Xeon).", "r²SCAN relaxations in our DFT code at a strain of each sign, 16 runs (100 atoms): 55 to 221 s each on 16 vCPUs (AMD EPYC, Intel Xeon)."]}